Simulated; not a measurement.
{"formula": "Nb6MoCr", "space_group": "I4/mmm", "property": "relaxed structure and formation energy", "method": {"name": "r²SCAN", "program": "dft", "known_error": "On magnetic metals in our tests, it missed measured formation enthalpies by 0.08 eV per atom and volumes by 2% on average. Its competing phases and elements may have used any of our builds. Put on one zero, their energies agreed within 0.13 meV per atom in nine of ten, but about one magnetic run in fifty ended in another state."}, "notes": ["A learned potential took the relaxation's first steps, and DFT finished it. No distortion of lower symmetry was looked for, except any that an order of spins or orbitals brings, so the crystal may be unstable against one.", "The hull is built from a list of measured and predicted phases of these elements, in the same method. Most of those were relaxed by a learned potential and then loosely by DFT, which in a few left the potential's cell as it was.", "In our tests the cohesive energies of 22 transition metals missed by 0.4 eV per atom on average, and a compound carries its elements' errors in proportion.", "The states at the Fermi level are averaged over about 0.1 eV.", "A label such as Nb1 counts that element's sites, in the structure's order.", "The formation energy is relative to bcc Nb, bcc Mo and antiferromagnetic bcc Cr.", "Our list of phases has no other structure of this formula, so none was compared.", "r²SCAN puts the magnetic metals Cr, Fe and Co too low in energy beside many of their compounds, so one that has been made can seem unstable, most of all where that element is among its competing phases. In our tests, the formation energies of CoSb, Co₂P, Zr₂Co, HfCo₂, FeGe, FeSi and Cr₃Si lay about 0.1 to 0.2 eV per atom above measured ones, but those of Pt's alloys with Cr or Fe (CrPt₃, FePt, FePt₃ and Fe₃Pt) lay about as far below.", "r²SCAN can give a metal moments that are too large, or that the real one lacks, and can choose the wrong order."], "values": {"formation_energy_eV_per_atom": 0.032, "energy_above_hull_meV_per_atom": 69, "cohesive_energy_eV_per_atom": 5.93, "band_gap_eV": 0.0, "states_at_fermi_level_per_eV_per_atom": 0.99, "unenhanced_sommerfeld_coefficient_mJ_per_K2_per_mol_of_atoms": 2.34, "density_g_per_cm3": 8.6, "volume_Å3_per_atom": 17.02, "magnetic_order": "ferromagnetic", "kind_of_order_is_decided_in_this_method": true, "net_moment_μB_per_formula_unit": 1.12, "dimensions_of_bonding": 3, "is_polar": false, "nearest_neighbours_Å": {"Nb–Cr": 2.77, "Nb–Mo": 2.77, "Nb–Nb": 2.83}, "neighbours": {"Nb1": "12 Nb (4 at 2.83, 4 at 2.85 and 4 at 3.23 Å), 1 Cr at 3.24 Å and 1 Mo at 3.28 Å", "Nb2": "2 Mo at 2.77 Å, 2 Cr at 2.77 Å and 10 Nb at 2.83 to 3.39 Å", "Mo": "10 Nb (8 at 2.77 and 2 at 3.28 Å) and 4 Cr at 3.23 Å", "Cr": "10 Nb (8 at 2.77 and 2 at 3.24 Å) and 4 Mo at 3.23 Å"}, "lowest_mixture_of_other_formulas": [{"formula": "Nb", "share_of_atoms": 0.5}, {"formula": "Nb2Mo", "space_group": "I4/mmm", "share_of_atoms": 0.375, "formation_energy_eV_per_atom": -0.1, "structure_is_from": "Alexandria"}, {"formula": "Cr", "share_of_atoms": 0.125}], "energy_above_that_mixture_meV_per_atom": 69}, "structure": {"cell": {"a": 4.568, "c": 13.054}, "sites": [["Nb", "4e", 0, 0, 0.2514], ["Nb", "8g", 0, 0.5, 0.1202], ["Mo", "2a", 0, 0, 0], ["Cr", "2b", 0, 0, 0.5]], "relaxed_in": "r²SCAN", "before_relaxation": {"source": "a calculated one from the Alexandria database", "space_group": "I4/mmm", "cell": {"a": 4.567, "c": 13.142}, "sites": [["Nb", "4e", 0, 0, 0.2516], ["Nb", "8g", 0, 0.5, 0.119], ["Mo", "2a", 0, 0, 0], ["Cr", "2b", 0, 0, 0.5]]}}, "run_times": {"relaxation_and_ground_state": ["The learned potential PET-OMat, first guess at the structure, which DFT may not use (8 atoms): 5 s on 4 vCPUs (AMD EPYC).", "r²SCAN single point, 13 runs: from 7 s (8 atoms, 243 k-points, light settings) to 33 s (8 atoms, 800 k-points, spin-polarised) on 4 vCPUs (Intel Xeon), summing to 4.1 min.", "r²SCAN single point, 9 runs (spin-polarised): from 11 s (16 atoms, 128 k-points, light settings) to 2.5 min (32 atoms, 128 k-points, light settings) on 16 vCPUs, summing to 6.3 min.", "r²SCAN relaxation, 6 runs (spin-polarised): from 11 s (8 atoms, 256 k-points, 5 steps) to 75 s (16 atoms, 392 k-points, 5 steps) on 16 vCPUs (Intel Xeon), summing to 3.8 min.", "r²SCAN relaxation (8 atoms, 256 k-points, 6 steps): 10 s on 4 vCPUs (Intel Xeon).", "r²SCAN single point (16 atoms, 324 k-points, spin-polarised): 1.9 min on 16 vCPUs (Intel Xeon).", "r²SCAN relaxation (16 atoms, 324 k-points, spin-polarised, 4 steps): 6.8 min on 16 vCPUs (Intel Xeon).", "r²SCAN single point with band energies (8 atoms, 800 k-points, bands at 153 k-points, spin-polarised): 11 s on 16 vCPUs (AMD EPYC).", "Together these used 5.4 vCPU-hours."]}}